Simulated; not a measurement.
{"formula": "BaP2O6", "space_group": "P2_12_12_1", "property": "large polarons", "method": {"name": "r²SCAN, by Fröhlich's model and Feynman's solution of it, from the band masses, the Born charges and the vibrations at Γ", "program": "dft", "known_error": "In our tests on six simple semiconductors and halides, the electrons' coupling lay within 20% of the value that follows from measurements in five (listed by Devreese, arXiv:cond-mat/0004497) and was half of it in CuCl (whose measured phonon we took from memory), and holes, edges of d or f bands and compounds of Pb, Bi or Po weren't tested."}, "notes": ["Masses are in electron masses, at the polar phonons' energy from each band edge, and α is the Fröhlich coupling. The model leaves out short-range forces, which can trap a carrier whatever its α.", "The remaining notes are on the crystal's structure and ground state.", "The gap in r²SCAN is typically 20 to 30% too narrow, by our tests."], "structure": {"cell": {"a": 4.511, "b": 8.35, "c": 13.434}, "sites": [["Ba", "4a", 0.0107, 0.0554, 0.124], ["P", "4a", 0.0368, 0.3234, 0.6536], ["P", "4a", 0.0412, 0.9711, 0.3952], ["O", "4a", -0.0003, 0.868, 0.7402], ["O", "4a", 0.0249, 0.882, 0.2994], ["O", "4a", 0.0309, 0.66, 0.8829], ["O", "4a", 0.0384, 0.3814, 0.0127], ["O", "4a", 0.1319, 0.6391, 0.1155], ["O", "4a", 0.1342, 0.9558, 0.9154]], "relaxed_in": "r²SCAN", "starting_structure": "a measured one from the Crystallography Open Database"}, "values": {"electron_frohlich_coupling": 3.27, "electron_polaron_binding_meV": 154, "electron_polaron_mass_m_e": 1.0, "hole_frohlich_coupling": 11.2, "hole_polaron_binding_meV": null, "hole_polaron_mass_m_e": null, "mean_longitudinal_polar_phonon_meV": 45}, "ground_state": {"method": "r²SCAN", "program": "dft", "energy_above_hull_meV_per_atom": 0, "magnetic_order": "none"}, "notes_on_the_results": {"notes": ["ε∞ is 2.66 and ε₀ is 7.66, and 1/ε∞ − 1/ε₀, as a mean over directions, is 0.245. The longitudinal polar modes that screen most lie between 17 and 155 meV. One mean stands for them only roughly.", "Electrons, at Γ: the conductivity mass is 0.49, and α uses ⟨√m⟩² = 0.49. Summed over the polar modes, α is 3.27, and with a mean phonon of 45 meV the length √(ħ/2mω) is 13.2 Å. The polaron is bound by 154 meV, and its mass is 1.0.", "Holes, at Γ: the conductivity mass is 5.9, and α uses ⟨√m⟩² = 5.8. Summed over the polar modes, α is 11.22, and with a mean phonon of 46 meV the length √(ħ/2mω) is 3.8 Å. The polaron is bound by 738 meV, and its mass is 1500. With the band's anisotropy, the coupling adds to the polaron's mass, to first order, as α = 13.65 would in a round band. By direction and band, the masses run from about 2.6 to 15 or more, so one mass stands for them only roughly. The polaron's binding and mass count as no value, since so strongly coupled a carrier may well trap itself and hop, which a large polaron's model doesn't describe.", "Each band within 0.12 eV of an edge is calculated out to 0.4 Å⁻¹ from it, and interpolated smoothly between the calculated directions. The conductivity mass is from the carriers' mean squared speed in those bands, by Boltzmann's weights. Their kT is set to two fifths of the phonons' energy, so that a parabolic band's current would be carried at that energy.", "For the coupling and the range of masses, a band is taken as a parabola in each direction, which understates α and the polaron's mass where it flattens further out. Where it doesn't reach the phonons' energy, the parabola is fitted where it comes nearest to that, and is rough. In the coupling, a split-off band counts by its Boltzmann factor at 300 K, or is left out if it's over 0.04 eV away and flat in some direction. A polaron's mass is the conductivity mass times the factor that Feynman's whole solution gives for the ellipsoid that best fits its band."]}, "run_times": {"this_property": ["r²SCAN DFPT Γ-point phonons, permittivity and Born charges with their ground state (36 atoms, 24 k-points, further k-points of its own for the field's response): 4.1 min on 16 vCPUs (AMD EPYC).", "r²SCAN single point with band energies (36 atoms, 24 k-points, bands at 56 k-points): 42 s on 16 vCPUs (AMD EPYC).", "Together these used 77 vCPU-minutes."]}}